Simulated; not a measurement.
{"material": "amorphous Y₀.₉Ga₀.₁O₁.₅ on 4H-SiC", "family": "amorphous insulators on GaN and silicon carbide", "design": {"channel": "4H-SiC", "host": "Y", "guest": "Ga", "share": 0.1, "nitrogen": 0}, "what": "one cell of amorphous Y₀.₉Ga₀.₁O₁.₅", "formula": "Ga4Y36O60", "method": "Quenched from the melt with the learned potential PET-MAD, which also gave the vibrations, and relaxed with its cell in r²SCAN (our DFT code). The gap with vibrations is from one snapshot, so its difference from the gap at rest is noisy. A gap is at Γ. It passes over one filled level for every 20 anions, and up to as many empty ones that are spread over fewer than ten atoms. The optical permittivity is from r²SCAN in VASP.", "check_against_measurements": {"summary": "Barriers for holes were compared with 18 photoemission values from three groups, mostly of simple oxides on GaN. A change of insulator within one group's values was 0.63 eV off, against 1.03 eV for predicting no change, but among the metal oxides alone it was hardly better than predicting no change. Barriers for electrons failed the same check (1.6 eV off, no better than no change), and oxynitrides, the interface's own dipole and the other properties are unchecked.", "properties": {"barrier for holes": {"bar": "missed, with an error in a change of 0.63 eV, where 0.5 was allowed and predicting no change gives 1.03", "least_change_taken_as_resolved": "0.65 eV"}}, "failed": {"barrier for electrons": "an error in a change of 1.63 eV, against a bar of 0.50 and 1.60 for predicting no change"}}, "known_limit": "Against 12 measured cases on GaN and SiC, ten of this method's conduction edges were within about 0.8 eV, as often high as low. MgO's was about 3 eV too low, and that of an oxide of Al and Ti 1.5 eV too high. So a change in the barrier for electrons between insulators was no better than predicting none.", "caveats": ["By our own rule, a cell is partly crystallised if its cations' strongest Bragg peak is over half a perfect crystal's. Glassy ones have 0.15 to 0.4 of it, and some lie between.", "The hybrid's gaps of these glasses can miss those of real films by about 2 eV either way. Silica's is 9.9 eV against a measured 8.9 (Afanas'ev and Stesmans, 2000), and MgO's barriers on GaN are 2.3 eV for holes and 0.1 for electrons, against a measured 1.2 and 2.8 (Supardan and colleagues, 2019)."], "quench_ps": 13.8, "partly_crystallised": false, "density_g_cm3": 4.888, "optical_permittivity_zz": 3.716, "gap_ev": {"r2scan": 3.982, "hse06": 4.982, "dielectric_dependent_pbe0": 5.888, "dielectric_dependent_pbe0_with_vibrations": 5.629}, "cations": {"Ga": {"anions_around": 4.75, "median_bond_angstrom": 1.928}, "Y": {"anions_around": 5.944, "median_bond_angstrom": 2.275}}, "largest_force_left_ev_angstrom": 0.012, "structure_from_learned_potential": {"lattice_angstrom": [[11.567, 0.0, 0.0], [0.0, 11.567, 0.0], [0.0, 0.0, 11.567]], "sites_fractional": [["Y", 0.2809, 0.8376, 0.4231], ["Y", 0.2074, 0.8248, 0.0514], ["O", 0.0151, 0.6603, 0.7744], ["Ga", 0.2597, 0.2028, 0.3977], ["Y", 0.7588, 0.2754, 0.4612], ["O", 0.0667, 0.5424, 0.5303], ["Y", 0.2568, 0.5127, 0.5277], ["Y", 0.205, 0.0782, 0.8718], ["O", 0.2823, 0.6604, 0.6511], ["O", 0.1072, 0.8491, 0.4714], ["Y", 0.0492, 0.9735, 0.3146], ["O", 0.6743, 0.4276, 0.072], ["Y", 0.9499, 0.0539, 0.9605], ["Y", 0.0849, 0.9991, 0.5956], ["O", 0.7671, 0.8363, 0.4269], ["O", 0.1152, 0.4181, 0.215], ["O", 0.8214, 0.6554, 0.5953], ["Y", 0.9351, 0.7333, 0.4564], ["O", 0.2993, 0.0116, 0.0453], ["O", 0.1375, 0.1523, 0.2537], ["Y", 0.5107, 0.0746, 0.3584], ["Y", 0.4887, 0.0681, 0.069], ["Y", 0.9656, 0.5618, 0.9343], ["O", 0.9642, 0.061, 0.4547], ["O", 0.5405, 0.7033, 0.3699], ["O", 0.622, 0.2809, 0.8556], ["O", 0.6948, 0.9112, 0.672], ["O", 0.9921, 0.7876, 0.2776], ["Y", 0.3711, 0.0676, 0.6232], ["O", 0.2228, 0.9111, 0.2504], ["Y", 0.438, 0.5967, 0.73], ["O", 0.2839, 0.7205, 0.9079], ["Ga", 0.2561, 0.0572, 0.1931], ["O", 0.3451, 0.164, 0.7912], ["Ga", 0.4861, 0.3073, 0.5817], ["Y", 0.6018, 0.5358, 0.4714], ["Y", 0.5968, 0.7866, 0.2007], ["Y", 0.6023, 0.8128, 0.5281], ["O", 0.4104, 0.2115, 0.4737], ["Y", 0.3973, 0.5942, 0.2849], ["O", 0.2783, 0.4156, 0.9523], ["O", 0.5058, 0.6325, 0.1312], ["Y", 0.8892, 0.8057, 0.1205], ["Y", 0.9322, 0.2409, 0.7087], ["Y", 0.9996, 0.273, 0.1471], ["Y", 0.0993, 0.6181, 0.2343], ["O", 0.0368, 0.6908, 0.0618], ["O", 0.8381, 0.1598, 0.8484], ["O", 0.4274, 0.4907, 0.4416], ["O", 0.4526, 0.9339, 0.4954], ["O", 0.4864, 0.9444, 0.2249], ["O", 0.8834, 0.2968, 0.3029], ["O", 0.5932, 0.7868, 0.9901], ["O", 0.7577, 0.6679, 0.1519], ["O", 0.2402, 0.9424, 0.7024], ["O", 0.9399, 0.8796, 0.6326], ["O", 0.5676, 0.6568, 0.6203], ["Y", 0.6452, 0.6055, 0.9901], ["Y", 0.7823, 0.3209, 0.9463], ["O", 0.2444, 0.6518, 0.3846], ["O", 0.6002, 0.1633, 0.1965], ["Y", 0.1733, 0.7692, 0.7647], ["O", 0.7882, 0.1614, 0.6177], ["O", 0.6281, 0.3719, 0.5568], ["O", 0.936, 0.5618, 0.3345], ["O", 0.6033, 0.0303, 0.9268], ["Y", 0.0222, 0.3978, 0.4045], ["Y", 0.3557, 0.5748, 0.0146], ["O", 0.6994, 0.0978, 0.3975], ["O", 0.2632, 0.6702, 0.1521], ["O", 0.8019, 0.6325, 0.8844], ["O", 0.663, 0.4216, 0.3233], ["O", 0.5305, 0.1658, 0.6497], ["O", 0.9478, 0.9933, 0.1539], ["O", 0.4021, 0.4144, 0.6733], ["O", 0.9132, 0.4292, 0.0647], ["O", 0.7217, 0.9257, 0.1367], ["O", 0.4968, 0.5285, 0.8924], ["Y", 0.7763, 0.0894, 0.2156], ["Y", 0.436, 0.3208, 0.857], ["O", 0.9075, 0.359, 0.5527], ["O", 0.3812, 0.4375, 0.1798], ["O", 0.8397, 0.8912, 0.9258], ["O", 0.0648, 0.1181, 0.7459], ["Y", 0.547, 0.3448, 0.1777], ["O", 0.1031, 0.9151, 0.9203], ["Y", 0.8066, 0.9932, 0.5308], ["Y", 0.9318, 0.5238, 0.6568], ["Y", 0.832, 0.7818, 0.7516], ["Ga", 0.6881, 0.9079, 0.974], ["O", 0.1943, 0.3354, 0.4539], ["O", 0.1032, 0.1839, 0.0062], ["O", 0.2311, 0.0625, 0.4768], ["O", 0.4321, 0.2469, 0.0386], ["Y", 0.8039, 0.4898, 0.2141], ["O", 0.9151, 0.4046, 0.8119], ["O", 0.8451, 0.1887, 0.0727], ["Y", 0.6658, 0.1168, 0.7659], ["Y", 0.2629, 0.3161, 0.1054], ["O", 0.3574, 0.1642, 0.2591]]}, "structure_after_r2scan": {"lattice_angstrom": [[11.678, 0.002, -0.419], [0.002, 11.275, -0.227], [-0.419, -0.227, 11.473]], "sites_fractional": [["Y", 0.2795, 0.8162, 0.5026], ["Y", 0.2083, 0.8213, 0.0551], ["O", 0.0083, 0.6593, 0.7837], ["Ga", 0.2515, 0.1949, 0.3893], ["Y", 0.7626, 0.2768, 0.4483], ["O", 0.0915, 0.5285, 0.5624], ["Y", 0.2795, 0.5079, 0.543], ["Y", 0.2105, 0.0668, 0.8654], ["O", 0.3001, 0.6904, 0.6477], ["O", 0.0993, 0.8373, 0.4737], ["Y", 0.0505, 0.9656, 0.3133], ["O", 0.6886, 0.4319, 0.0723], ["Y", 0.9487, 0.0427, 0.9515], ["Y", 0.0753, 0.9953, 0.595], ["O", 0.7435, 0.8329, 0.4131], ["O", 0.1255, 0.4183, 0.2335], ["O", 0.8107, 0.6351, 0.5825], ["Y", 0.9214, 0.7364, 0.4491], ["O", 0.3034, 0.0011, 0.0283], ["O", 0.1216, 0.1579, 0.2758], ["Y", 0.5057, 0.083, 0.3421], ["Y", 0.479, 0.0674, 0.0548], ["Y", 0.0075, 0.5433, 0.9479], ["O", 0.9539, 0.0535, 0.4538], ["O", 0.5468, 0.6956, 0.3855], ["O", 0.6305, 0.2764, 0.8713], ["O", 0.6995, 0.9209, 0.6703], ["O", 0.9763, 0.7831, 0.2753], ["Y", 0.3644, 0.0865, 0.6178], ["O", 0.1982, 0.9282, 0.2161], ["Y", 0.4556, 0.6475, 0.7668], ["O", 0.2939, 0.7193, 0.902], ["Ga", 0.221, 0.0754, 0.1573], ["O", 0.3185, 0.1774, 0.7796], ["Ga", 0.4834, 0.3331, 0.5598], ["Y", 0.6275, 0.5415, 0.4909], ["Y", 0.6189, 0.7884, 0.2375], ["Y", 0.5912, 0.8191, 0.5391], ["O", 0.411, 0.2052, 0.4656], ["Y", 0.4049, 0.5969, 0.2966], ["O", 0.1976, 0.4623, 0.983], ["O", 0.5162, 0.6533, 0.131], ["Y", 0.8846, 0.7869, 0.0945], ["Y", 0.9284, 0.2362, 0.7086], ["Y", 0.0011, 0.2689, 0.1628], ["Y", 0.1096, 0.6255, 0.2488], ["O", 0.0526, 0.6944, 0.0706], ["O", 0.8389, 0.1606, 0.845], ["O", 0.4445, 0.4722, 0.4479], ["O", 0.4439, 0.9348, 0.5091], ["O", 0.5008, 0.9436, 0.2171], ["O", 0.8882, 0.3052, 0.3033], ["O", 0.5942, 0.7546, 0.8808], ["O", 0.7586, 0.6689, 0.1696], ["O", 0.2388, 0.9352, 0.6928], ["O", 0.9325, 0.8663, 0.6265], ["O", 0.5674, 0.6642, 0.6317], ["Y", 0.6506, 0.6086, 0.0009], ["Y", 0.7951, 0.3267, 0.9479], ["O", 0.2572, 0.6457, 0.3992], ["O", 0.5949, 0.1688, 0.1843], ["Y", 0.1646, 0.7657, 0.7674], ["O", 0.777, 0.1629, 0.6121], ["O", 0.6382, 0.3666, 0.5552], ["O", 0.9541, 0.5613, 0.3526], ["O", 0.5787, 0.0205, 0.9045], ["Y", 0.0393, 0.3936, 0.4182], ["Y", 0.3534, 0.5776, 0.02], ["O", 0.6984, 0.0951, 0.38], ["O", 0.2733, 0.6741, 0.1645], ["O", 0.8268, 0.6499, 0.9337], ["O", 0.6731, 0.4272, 0.3249], ["O", 0.5135, 0.2005, 0.6713], ["O", 0.9369, 0.9838, 0.1444], ["O", 0.4097, 0.4332, 0.6745], ["O", 0.9269, 0.4298, 0.0744], ["O", 0.7031, 0.9056, 0.103], ["O", 0.4882, 0.5176, 0.9037], ["Y", 0.7673, 0.0756, 0.1937], ["Y", 0.4534, 0.3163, 0.8312], ["O", 0.9175, 0.3495, 0.5519], ["O", 0.3925, 0.4472, 0.1712], ["O", 0.8232, 0.8997, 0.9082], ["O", 0.051, 0.1035, 0.7603], ["Y", 0.5535, 0.3527, 0.1574], ["O", 0.0998, 0.9023, 0.9061], ["Y", 0.7991, 0.9924, 0.5231], ["Y", 0.9422, 0.5186, 0.6565], ["Y", 0.8324, 0.7715, 0.7553], ["Ga", 0.6658, 0.8913, 0.9387], ["O", 0.2106, 0.3319, 0.4682], ["O", 0.1279, 0.1637, 0.0371], ["O", 0.2172, 0.0615, 0.481], ["O", 0.4193, 0.2567, 0.0196], ["Y", 0.8154, 0.4874, 0.2241], ["O", 0.9203, 0.405, 0.8127], ["O", 0.8479, 0.1851, 0.0705], ["Y", 0.6647, 0.1174, 0.7597], ["Y", 0.2569, 0.3315, 0.1051], ["O", 0.3382, 0.1667, 0.2399]]}, "run_times": ["r²SCAN and HSE06 on the channel's crystal in our DFT code (8 atoms): 8 s on 16 vCPUs (Intel Xeon).", "melt, quench and vibrations of the glass with PET-MAD, 6 runs (100 atoms): 735 to 2,559 s each on 4 vCPUs (AMD EPYC, Intel Xeon).", "r²SCAN relaxation of the glass in our DFT code, 6 runs (100 atoms): 115 to 402 s each on 16 vCPUs (AMD EPYC, Intel Xeon).", "levels of the glass in our DFT code, once with HSE06 and twice with dielectric-dependent PBE0, 6 runs (100 atoms): 218 to 368 s each on 16 vCPUs (AMD EPYC).", "melt and quench of the insulator on the channel with PET-MAD, 10 runs (275 atoms): 762 to 2,189 s each on 16 vCPUs (AMD EPYC, Intel Xeon).", "r²SCAN relaxation of the stack in our DFT code, 10 runs (371 atoms): 197 to 675 s each on 16 vCPUs (AMD EPYC, Intel Xeon)."]}